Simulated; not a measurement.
{"formula": "ScAg7", "space_group": "Fm-3m", "property": "optical response and colour of a metal", "method": {"name": "r²SCAN", "program": "dft", "known_error": "In our tests on 21 metals, its reflectance near 633 nm missed the measured one by 4 percentage points in the median, but by 19 to 28 in copper, TiN and AuAl₂, and in an earlier test by 38 in VN."}, "notes": ["The spectrum is that of independent particles, without local fields or spin–orbit coupling. The free electrons' damping isn't calculated, but taken as 0.1 eV. The transitions between bands are smeared by 0.1 eV, and their lifetimes, which would smooth peaks and dips, are left out.", "A reflectance is a flat surface's at normal incidence, and the colour is that of its mirror reflection in daylight. They and ε are means over polarisations. The film is free-standing and has that mean ε, and the sunlight is AM1.5G. The sphere is far smaller than the wavelength, and a value for a range is a mean over photon energy. The dip is the lowest clear local minimum from 390 to 750 nm, and its place is only rough.", "r²SCAN puts the filled d bands of Ag too high, so any transitions from them begin too low, in a true metal by some tenths of an eV.", "The lowest plasmon is taken as the first energy at which ε₁ rises through zero with an ε₂ under 2, or under 5 if that zero is sharp. The strongest peak of energy loss can lie far higher."], "values": {"unscreened_plasma_energy_of_free_electrons_eV": 4.24, "lowest_plasmon_eV": 3.88, "interband_onset_eV": null, "width_of_clear_window_above_plasmon_eV": 0.0, "reflectance_percent": {"450 nm": 73, "550 nm": 66, "633 nm": 66, "650 nm": 67}, "permittivity_at_633_nm": {"ε1": -11, "ε2": 18}, "dip_in_reflectance": {"wavelength_nm": 600, "reflectance_percent": 64}, "interband_ε2": {"0.5 eV": 62, "0.75 eV": 50, "1 eV": 63, "1.25 eV": 59, "1.5 eV": 25, "2 eV": 18, "3 eV": 4.5, "5 eV": 6.6}, "plasmonic_quality_−ε1/ε2_at_633_nm": 0.58, "colour_CIELAB": {"L*": 85, "a*": 0, "b*": -6, "C*": 6}, "sunlight_absorbed_by_an_opaque_piece_percent": 29, "daylight_through_a_10_nm_film_percent": 21, "absorption_of_a_small_sphere_in_water_um2_per_um3": {"400 to 700 nm": 16, "700 to 1350 nm": 3.3}, "mean_interband_ε2_from_800_to_2500_nm": 52}, "structure": {"cell": {"a": 8.289}, "sites": [["Sc", "4a", 0, 0, 0], ["Ag", "4b", 0.5, 0.5, 0.5], ["Ag", "24d", 0, 0.25, 0.25]], "relaxed_in": "r²SCAN", "starting_structure": "a calculated one from the Alexandria database"}, "ground_state": {"method": "r²SCAN", "program": "dft", "energy_above_hull_meV_per_atom": 107, "magnetic_order": "none"}, "notes_on_the_results": {"notes": ["The mean ε₁ first rises through zero at 0.73 eV, but with an ε₂ of 54 that is too damped to count as a plasmon. The lowest zero that is sharp, or has little loss, is the plasmon at 3.88 eV.", "Up to 8 eV, the mean ε₂ of the transitions between bands has local peaks of 63 at 1.1 eV and 6.7 at 5.0 eV. It is already over 1 at 0.3 eV, the lowest energy that is looked at, so no onset is given. It is over 1 at the plasmon, so no clear window, in which it would stay under 1, opens there.", "Between 0.5 and 5 eV, a small sphere of it in water absorbs with its most prominent peak at 3.63 eV, where its cross-section for each volume is 143 μm² per μm³ and ε is −2.8 + 2.5i. The sphere's plasmon needs ε₁ near −3.5 and a small ε₂."]}, "run_times": {"this_property": ["r²SCAN single point with independent-particle optics (8 atoms, 432 k-points, 121 bands, k·p interpolation between the k-points): 92 s on 4 vCPUs (Intel Xeon)."]}}